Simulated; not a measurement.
{"material": "amorphous Si₉₅Ca₅ oxynitride with 90% N", "family": "silicate glasses and oxynitrides", "design": {"base": "Si", "second": "Ca", "second_percent": 5, "third": null, "third_percent": 0, "fourth": null, "fourth_percent": 0, "nitrogen": 90}, "nominal_atomic_percent": {"Ca": 2.13, "N": 51.62, "O": 5.74, "Si": 40.51}, "method": "One cell of this glass, which learned potentials quenched from the melt and DFT then relaxed. One cell's values scatter about the glass's. Springs kept the hot anions from pairing. So fast a quench leaves more disorder than a real glass has, and the composition may really crystallise or unmix. VASP then calculated the cells in r²SCAN+rVV10 at one k-point, without spin. A cell counts as relaxed if no force is over 0.15 eV/Å. A learned potential proposes how the ions follow a strain or a field, and directions in which it slides are pinned. That can leave one cell's modulus a fifth too high. The moduli are Voigt's averages, an upper bound. Neighbours are counted within 1.32 times the cation's usual distance to its three nearest anions, and their means are over the cations. The mean bond length averages each kind of bond's median. The formation energy is from the elements' crystals and molecules, whose runs had their own cutoff and k-meshes, with no correction. The electrons' responses are plain r²SCAN's. The spectrum is of independent electrons on a finer mesh, with the empty bands raised by HSE06's shift. Tauc's line is fitted where α is 30,000 to 200,000 per cm, and no gap is given where it ends well below the cells' lowest transitions. The index is at 633 nm, from ε∞ in a finite field, with that spectrum's dispersion.", "check_against_measurements": {"summary": "Against measurements on dense films and bulk glasses of oxides and oxynitrides, this method's mean error, and its root-mean-square error in a change, were: density 1% low and 5% (45 cases); Young's modulus 18% low and 21% (29 cases); index 1% high and 3% (34 cases); dielectric constant κ 3% low and 37% (76 cases); Tauc gap 13% low and 23% (31 cases, and 1 with no value). Over amorphous materials of all sorts, they were 1% high and 2% for 50 bond lengths, and 1% high and 13% for 53 coordination numbers. No formation energy or thermal conductivity was compared.", "properties": {"density": {"bar": "met", "least_change_taken_as_resolved": "12%"}, "Young's modulus": {"bar": "missed, with an error in a change of 21% (23% among films), against a bar of 11% and 64% for predicting no change", "least_change_taken_as_resolved": "26%"}, "refractive index": {"bar": "missed, with an error in a change of 4.1% among films, against a bar of 3.5% and 19% for predicting no change", "least_change_taken_as_resolved": "7%"}, "dielectric constant κ": {"bar": "missed, with an error in a change of 37% (45% among films), against a bar of 15% and 90% for predicting no change", "least_change_taken_as_resolved": "45%"}, "Tauc gap": {"bar": "missed, with an error in a change of 23%, against a bar of 9% and 39% for predicting no change", "least_change_taken_as_resolved": "26%"}, "mean bond length": {"bar": "missed, with an error in a change of 2.7% among films, against a bar of 2% and 22% for predicting no change", "least_change_taken_as_resolved": "4%"}, "mean coordination number": {"bar": "missed, with an error in a change of 13% (15% among films), against a bar of 10% and 69% for predicting no change", "least_change_taken_as_resolved": "17%"}}}, "atoms_in_the_cell": {"Ca": 2, "N": 52, "O": 6, "Si": 41}, "density_g_per_cm3": 2.953, "youngs_modulus_gpa": 226.134, "mean_coordination": 4.07, "mean_bond_length_angstrom": 1.773, "formation_energy_ev_per_atom": -1.256, "bulk_modulus_gpa": 144.665, "shear_modulus_gpa": 91.222, "failures": [], "structure_from_the_learned_potential": {"cubic_cell_side_angstrom": 10.513, "positions_angstrom": {"Ca": [[3.29, 0.341, 3.041], [5.748, 7.284, 7.723]], "N": [[4.466, 6.329, 9.37], [3.35, 6.211, 3.679], [3.035, 8.789, 9.768], [0.63, 7.402, 2.859], [10.083, 4.546, 6.688], [2.431, 6.751, 0.727], [7.079, 5.619, 10.449], [7.736, 5.853, 6.838], [1.639, 9.212, 7.435], [9.604, 4.993, 9.173], [4.302, 7.087, 5.917], [2.744, 9.208, 4.721], [7.997, 1.667, 3.35], [1.398, 7.107, 5.673], [2.165, 3.758, 5.403], [1.702, 1.018, 5.719], [2.566, 0.931, 9.294], [9.878, 7.248, 7.441], [8.887, 3.148, 10.498], [10.322, 0.339, 3.593], [8.081, 9.628, 4.582], [7.531, 8.591, 6.892], [6.745, 1.645, 0.668], [3.573, 3.593, 3.293], [3.949, 0.026, 6.968], [9.35, 0.533, 1.108], [4.701, 5.156, 1.42], [6.678, 0.631, 6.515], [0.107, 8.297, 0.689], [7.606, 3.109, 6.919], [8.095, 4.576, 4.141], [4.671, 0.06, 0.884], [1.689, 1.124, 1.521], [5.6, 4.58, 5.106], [9.947, 2.627, 5.176], [7.053, 9.851, 2.425], [5.404, 1.572, 8.81], [1.105, 3.337, 10.498], [0.079, 10.178, 9.306], [5.541, 7.9, 0.834], [9.537, 0.29, 6.522], [6.406, 7.169, 4.077], [3.935, 2.582, 0.473], [0.612, 5.096, 4.102], [9.797, 5.389, 1.243], [5.629, 2.584, 2.783], [9.162, 7.032, 4.763], [10.297, 2.334, 8.086], [4.388, 1.867, 5.183], [10.25, 2.948, 2.492], [8.219, 7.324, 2.167], [8.158, 0.975, 8.894]], "O": [[2.925, 8.918, 1.894], [1.822, 6.735, 8.452], [3.263, 2.634, 7.466], [1.918, 4.718, 2.091], [8.145, 8.954, 0.031], [5.369, 9.881, 4.556]], "Si": [[3.824, 1.282, 8.174], [9.861, 7.05, 1.685], [10.264, 3.415, 9.448], [8.285, 1.596, 0.032], [6.887, 1.637, 7.873], [8.956, 3.109, 3.664], [0.064, 0.937, 5.218], [1.858, 9.866, 9.044], [8.627, 0.045, 3.26], [7.963, 6.412, 3.666], [9.684, 9.581, 0.128], [0.461, 4.135, 1.45], [5.01, 6.221, 4.693], [4.936, 3.186, 4.246], [2.95, 7.578, 5.039], [2.322, 4.612, 3.87], [9.325, 3.016, 6.833], [2.478, 9.993, 6.156], [4.466, 3.487, 1.805], [5.156, 0.43, 5.812], [6.676, 1.365, 2.32], [3.219, 5.832, 1.878], [2.975, 7.026, 9.583], [0.307, 6.753, 4.405], [7.145, 8.461, 1.246], [1.04, 7.584, 7.283], [8.535, 7.389, 6.344], [8.523, 4.885, 0.028], [7.98, 10.034, 6.219], [0.516, 4.095, 5.422], [9.342, 5.659, 7.701], [5.172, 1.388, 0.022], [6.617, 8.973, 4.0], [4.132, 9.051, 0.64], [2.84, 2.319, 5.941], [2.287, 1.991, 0.199], [0.16, 1.278, 2.116], [9.753, 0.692, 8.211], [5.524, 6.146, 0.17], [1.592, 8.017, 1.567], [7.233, 4.506, 5.814]]}}, "structure_relaxed_by_dft": {"cubic_cell_side_angstrom": 10.495, "positions_angstrom": {"Ca": [[3.305, 0.338, 3.034], [5.748, 7.255, 7.706]], "N": [[4.46, 6.313, 9.352], [3.337, 6.209, 3.676], [3.04, 8.771, 9.749], [0.628, 7.4, 2.859], [10.056, 4.545, 6.669], [2.418, 6.737, 0.724], [7.072, 5.602, 10.426], [7.723, 5.846, 6.827], [1.639, 9.194, 7.427], [9.592, 4.978, 9.155], [4.298, 7.08, 5.911], [2.735, 9.194, 4.711], [7.974, 1.661, 3.351], [1.392, 7.092, 5.668], [2.153, 3.749, 5.385], [1.699, 1.02, 5.712], [2.565, 0.928, 9.288], [9.851, 7.249, 7.433], [8.888, 3.135, 10.486], [10.307, 0.33, 3.589], [8.061, 9.607, 4.572], [7.496, 8.578, 6.88], [6.736, 1.644, 0.67], [3.567, 3.597, 3.291], [3.943, 0.025, 6.962], [9.336, 0.528, 1.106], [4.697, 5.157, 1.418], [6.666, 0.645, 6.492], [0.11, 8.293, 0.692], [7.591, 3.108, 6.915], [8.075, 4.566, 4.138], [4.664, 0.061, 0.894], [1.696, 1.114, 1.521], [5.58, 4.572, 5.098], [9.929, 2.619, 5.167], [7.035, 9.847, 2.408], [5.403, 1.569, 8.797], [1.111, 3.327, 10.485], [0.086, 10.171, 9.29], [5.542, 7.885, 0.823], [9.521, 0.282, 6.505], [6.385, 7.157, 4.058], [3.931, 2.582, 0.473], [0.605, 5.094, 4.086], [9.78, 5.382, 1.247], [5.612, 2.567, 2.779], [9.135, 7.021, 4.753], [10.286, 2.329, 8.068], [4.378, 1.862, 5.176], [10.237, 2.936, 2.494], [8.205, 7.325, 2.162], [8.147, 0.97, 8.877]], "O": [[2.94, 8.891, 1.9], [1.805, 6.721, 8.445], [3.264, 2.634, 7.46], [1.916, 4.702, 2.086], [8.135, 8.937, 0.013], [5.355, 9.868, 4.534]], "Si": [[3.821, 1.28, 8.171], [9.845, 7.046, 1.681], [10.263, 3.403, 9.426], [8.272, 1.587, 0.034], [6.879, 1.646, 7.857], [8.937, 3.096, 3.656], [0.063, 0.93, 5.209], [1.861, 9.849, 9.036], [8.616, 0.04, 3.26], [7.94, 6.397, 3.653], [9.672, 9.569, 0.121], [0.458, 4.12, 1.453], [4.997, 6.211, 4.683], [4.925, 3.176, 4.238], [2.942, 7.566, 5.039], [2.314, 4.613, 3.871], [9.31, 3.015, 6.824], [2.473, 9.976, 6.149], [4.463, 3.488, 1.802], [5.143, 0.425, 5.8], [6.66, 1.344, 2.32], [3.21, 5.824, 1.871], [2.967, 7.007, 9.565], [0.298, 6.747, 4.402], [7.136, 8.452, 1.235], [1.03, 7.574, 7.273], [8.508, 7.383, 6.333], [8.521, 4.87, 0.033], [7.957, 10.016, 6.207], [0.506, 4.093, 5.407], [9.329, 5.657, 7.692], [5.168, 1.388, 0.028], [6.604, 8.957, 3.978], [4.137, 9.033, 0.635], [2.835, 2.319, 5.934], [2.289, 1.99, 0.201], [0.165, 1.268, 2.112], [9.738, 0.688, 8.191], [5.518, 6.135, 0.168], [1.593, 8.006, 1.571], [7.212, 4.501, 5.812]]}}, "run_times": ["melt and quench on the learned potential PET-MAD-S 1.6 (with VASP's single points, to correct its pressure), 6 runs (100 to 101 atoms): 6,797 to 10,748 s each on 4 vCPUs (AMD EPYC).", "r²SCAN+rVV10 relaxation in VASP, 6 runs (100 to 101 atoms): 182 to 859 s each on 16 vCPUs (AMD EPYC, Intel Xeon).", "r²SCAN response to a field in VASP, 4 runs (100 to 101 atoms): 557 to 1,115 s each on 16 vCPUs (AMD EPYC, Intel Xeon).", "r²SCAN+rVV10 force constants in VASP, 4 runs (100 to 101 atoms): 381 to 672 s each on 16 vCPUs (AMD EPYC).", "r²SCAN+rVV10 elastic constants in VASP, 6 runs (100 to 101 atoms): 504 to 815 s each on 16 vCPUs (AMD EPYC, Intel Xeon).", "HSE06 levels in VASP, 4 runs (100 to 101 atoms): 92 to 156 s each on 16 vCPUs (AMD EPYC, Intel Xeon).", "r²SCAN optical spectrum in VASP, 4 runs (100 to 101 atoms): 323 to 648 s each on 16 vCPUs (AMD EPYC, Intel Xeon)."]}